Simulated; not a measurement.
{"formula": "Ba5Er8Zn4O21", "space_group": "I4/m", "property": "Bader charges", "method": {"name": "r²SCAN, with Bader's analysis of the density", "program": "our DFT code", "known_error": "In our tests on ten compounds of lanthanides with 4f in the core, our DFT code's charge on the lanthanide was 0.03 to 0.08 e higher than VASP's, and no other element's differed by more."}, "notes": ["A Bader charge is not an oxidation state: in a salt it's usually smaller, and in an alloy it also counts how the atoms share the space.", "Our own script averages the atoms' charges, and gives any maximum of the density on a bond between two like atoms of a non-metal or metalloid to those atoms.", "The remaining notes are on the crystal's structure and ground state.", "Er is calculated as trivalent, with its 4f electrons held in the core, so their moment and levels are left out. Its PAW file is pslibrary's, regenerated with an added f projector that was set by agreement with VASP.", "The gap in r²SCAN is usually too narrow, but the 4f levels that are left out, above all Pr's and Tb's, can really lie inside a wide gap, and make the real one narrower still."], "values": {"mean_charges_e": {"Ba": 1.53, "Er": 2.15, "Zn": 1.24, "O": -1.42}, "mean_basin_volumes_Å3": {"Ba": 22.7, "Er": 12.3, "Zn": 9.3, "O": 13.2}}, "structure": {"cell": {"a": 13.642, "c": 5.661}, "sites": [["Ba", "2a", 0, 0, 0], ["Ba", "8h", 0.1398, 0.4641, 0], ["Er", "8h", 0.168, 0.7525, 0], ["Er", "8h", 0.3577, 0.5881, 0], ["Zn", "8h", 0.0405, 0.2498, 0], ["O", "2b", 0, 0, 0.5], ["O", "8h", 0.0386, 0.6294, 0], ["O", "16i", 0.0482, 0.8226, 0.2502], ["O", "16i", 0.1481, 0.2574, 0.2481]], "relaxed_in": "r²SCAN", "starting_structure": "a measured one from the Crystallography Open Database"}, "ground_state": {"method": "r²SCAN", "program": "our DFT code", "energy_above_hull_meV_per_atom": 0, "magnetic_order_without_4f_moments": "none"}, "run_times": {"this_property": ["Our DFT code, r²SCAN single point with Bader charges (38 atoms, 81 k-points): 21 s on 16 vCPUs (AMD EPYC)."]}}